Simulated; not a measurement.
{"formula": "Mg5O4(OH)2", "space_group": "P-3m1", "property": "Bader charges", "method": {"name": "r²SCAN+rVV10, with Bader's analysis of the density", "program": "our DFT code", "known_error": "In our tests on over 100 crystals, our DFT code's and VASP's mean charges of an element differed by 0.01 e in the median, and by about 0.3 e at most, in perchlorates, where our DFT code's match a calculation with all the electrons."}, "notes": ["Sites are numbered by element in the order of the structure's list, and are given only where an element's atoms differ by 0.05 e or more.", "A Bader charge is not an oxidation state: in a salt it's usually smaller, and in an alloy it also counts how the atoms share the space.", "Our own script averages the atoms' charges, and gives any maximum of the density on a bond between two like atoms of a non-metal or metalloid to those atoms.", "The remaining notes are on the crystal's structure and ground state.", "The gap in r²SCAN+rVV10 is typically 20 to 30% too narrow, by our tests."], "values": {"mean_charges_e": {"Mg": 1.75, "O": -1.64, "H": 0.56}, "charges_of_unlike_sites_e": {"O1": -1.73, "O2": -1.45, "O3": -1.74}, "mean_basin_volumes_Å3": {"Mg": 4.5, "O": 14.5, "H": 2.2}}, "structure": {"cell": {"a": 3.002, "c": 14.545}, "sites": [["Mg", "1a", 0, 0, 0], ["Mg", "2d", "1/3", "2/3", 0.1659], ["Mg", "2d", "1/3", "2/3", 0.6676], ["O", "2c", 0, 0, 0.2489], ["O", "2d", "1/3", "2/3", 0.4054], ["O", "2d", "1/3", "2/3", 0.9171], ["H", "2d", "1/3", "2/3", 0.4713]], "relaxed_in": "r²SCAN+rVV10", "starting_structure": "a calculated one from the Materials Project"}, "ground_state": {"method": "r²SCAN+rVV10", "program": "our DFT code", "energy_above_hull_meV_per_atom": 17, "magnetic_order": "none"}, "run_times": {"this_property": ["Our DFT code, r²SCAN+rVV10 single point with Bader charges (13 atoms, 432 k-points): 18 s on 4 vCPUs (AMD EPYC)."]}}